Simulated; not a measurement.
{"material": "amorphous SiO₂/largely crystalline HfO₂ with an oxide layer of 50% Bi and 50% Rb", "family": "dipole layers between amorphous silica and largely crystalline hafnia", "design": {"dopant": "Rb", "codopant": "Bi", "share": 50}, "added_cations_1e14_per_cm2": {"Bi": 3.63, "Rb": 3.63}, "method": "Learned potentials made this structure. NEP89 quenched the two films, and PET-MAD relaxed them, and then, with every mass set to 25 u, melted the middle of the stack at 5000 K, held it at 3200 K for 4.5 ps, cooled it to 1400 K in 9 ps and then to 100 K, and relaxed it. r²SCAN at 500 eV (PAW, Γ point, dipole correction) then relaxed it for up to 12 steps, towards 0.12 eV/Å. Atoms tagged 0 stayed where the potentials put them, and those tagged 2 moved as one body. The undoped stacks' and crystalline oxides' values were calculated beforehand in the DFT code, with the same PAW files. A threshold shift is the vacuum step of a blank, which is the same stack with a layer of HfO₂, less this stack's.", "check_against_measurements": "This method missed its check: for six elements, differences between mean shifts were 0.32 V off, where 0.25 was allowed and predicting no change gives 0.44. That supports a large change's direction, and not its size. The other quantities are unchecked. No measured shift was compared for Bi. No measured shift was compared for Rb.", "limits": "There is no silicon channel, gate metal or fixed charge, and the layer was put at the interface by hand. The potentials have no explicit long-range electrostatics. PET-MAD's energies favour large dipoles more than r²SCAN's do, so it probably exaggerates differences between layers. The slab's free faces can set its gap. The melt's height is fixed by an assumed volume for each oxide, which the added thickness mostly repeats.", "note": "This is one small glass. Its step scatters from glass to glass by 0.6 to 1.2 V, depending on the layer, so only the mean of many is a prediction. A state's shares are as the DFT code divides it among the atoms, and another division would give other shares.", "zero_of_the_shifts": "The blank only adds HfO₂ to HfO₂, which should shift nothing, yet its vacuum step lies 0.26 ± 0.05 V from that of the stack with no layer, for an unknown cause. So the zero of these shifts is unsure by about that much, and those from the blank were mostly more negative than the measured ones.", "threshold_shift_of_all_cells_V": {"mean": -1.422, "standard_error": 0.084, "cells": 125, "mean_from_the_stack_with_no_layer": -1.171}, "r2SCAN": {"vacuum_step_hafnia_less_silica_eV": 1.433, "slab_gap_eV": 2.517, "highest_filled_state_shares": {"O": 0.79, "Si": 0.01, "Hf": 0.02, "Rb": 0.0, "Bi": 0.17}, "lowest_empty_state_shares": {"O": 0.59, "Si": 0.4, "Hf": 0.0, "Rb": 0.01, "Bi": 0.0}, "threshold_shift_V": -2.399, "largest_force_left_eV_per_angstrom": 0.028, "dopants": {"Bi": {"effective_coordination_number": 3.49, "oxygen_bond_angstrom": 2.169, "share_of_its_oxygens_on_Si": 0.33, "share_of_its_oxygens_on_Hf": 0.58}, "Rb": {"effective_coordination_number": 5.06, "oxygen_bond_angstrom": 2.847, "share_of_its_oxygens_on_Si": 0.74, "share_of_its_oxygens_on_Hf": 0.21}}, "Si_O_Si_bridges": 45, "oxygens_on_one_Si": 6, "O_O_bonds": 0}, "HSE06_on_that_structure": {"vacuum_step_hafnia_less_silica_eV": 1.413, "slab_gap_eV": 3.233}, "structure_from_the_learned_potentials": {"cell_angstrom": [10.5, 10.5, 29.0], "elements": "O Si Si Si O O O Si O O O O O O O Si O O Si Si O O Si O O Si O O Si O Si O Si O Si O O O Si O O O O O Si Si O O O Si O O O O Si O O Si O O O O O Si O Si O Si Si Si O O O O Hf O O O Hf Hf O Hf O Hf Hf O O Hf O O O O Hf O O O O Hf Hf O O O Hf O O Hf O O O O Hf O Hf Hf O O Hf Hf Hf O O O O O O O O O Hf O O Hf Hf Hf Hf O O O O Hf O O O O O O O O Rb O Rb Bi O Rb Bi Bi O Bi Rb O", "tags": "0001010110010101001110110111000101111000000100001001010101111010110001011212121111122222121211121222222211212221121212112122121111212212112221111111111111111111", "positions_angstrom": [[7.743, 0.365, 5.336], [9.655, 6.299, 7.954], [7.18, 1.645, 6.211], [8.125, 5.595, 10.564], [1.966, 5.513, 5.538], [2.45, 3.377, 9.424], [10.245, 7.582, 7.17], [2.542, 9.614, 10.111], [2.591, 0.743, 10.354], [6.762, 8.245, 5.141], [7.498, 1.3, 7.789], [9.115, 8.762, 11.284], [8.402, 5.485, 7.304], [6.456, 9.238, 11.944], [0.429, 5.288, 7.876], [9.595, 0.701, 13.374], [3.124, 0.401, 6.562], [3.268, 7.054, 7.3], [0.088, 8.677, 12.014], [3.644, 4.291, 12.968], [7.997, 4.06, 10.328], [9.973, 4.476, 5.584], [5.081, 6.146, 10.937], [4.77, 7.245, 12.073], [5.882, 6.712, 7.129], [9.958, 5.823, 12.987], [6.641, 6.28, 10.561], [7.436, 10.282, 9.855], [1.796, 0.036, 7.432], [5.55, 1.588, 6.011], [4.544, 6.226, 7.887], [1.299, 8.959, 10.954], [3.195, 3.532, 7.979], [9.143, 6.442, 9.488], [0.897, 3.067, 12.275], [0.299, 4.544, 12.427], [0.6, 2.39, 10.794], [1.057, 1.199, 8.327], [6.973, 10.341, 8.338], [4.412, 6.795, 5.002], [4.245, 4.676, 7.504], [9.366, 8.758, 5.15], [4.045, 2.17, 8.087], [4.843, 3.569, 13.836], [7.913, 9.271, 5.73], [8.308, 4.665, 5.907], [7.144, 5.593, 5.103], [2.264, 9.379, 8.478], [2.896, 5.465, 13.727], [2.872, 6.86, 5.722], [5.365, 10.351, 7.98], [4.4, 6.393, 9.475], [7.734, 9.245, 7.379], [3.997, 9.174, 10.64], [6.051, 6.814, 5.517], [2.507, 3.118, 12.544], [7.751, 3.126, 5.881], [7.848, 9.767, 11.352], [0.069, 9.886, 13.134], [4.289, 9.605, 13.347], [0.259, 7.25, 12.759], [1.903, 3.441, 6.967], [8.628, 5.965, 12.089], [0.908, 4.65, 6.444], [4.469, 4.758, 11.564], [4.81, 8.878, 12.072], [0.64, 10.018, 6.461], [0.274, 8.526, 5.97], [4.538, 0.976, 7.129], [1.72, 1.93, 9.711], [1.712, 7.989, 5.332], [0.115, 2.009, 13.261], [6.296, 5.85, 18.404], [2.22, 5.823, 22.177], [9.986, 2.34, 19.806], [10.193, 2.328, 21.97], [9.0, 5.303, 17.876], [2.221, 9.323, 22.18], [4.697, 2.355, 19.862], [4.784, 5.842, 19.832], [8.989, 0.784, 14.86], [10.032, 5.728, 19.811], [3.483, 5.866, 18.245], [3.686, 9.322, 23.577], [6.351, 0.579, 22.475], [7.466, 2.33, 22.178], [4.938, 5.828, 21.993], [6.351, 7.577, 22.476], [0.842, 4.029, 20.267], [4.981, 0.576, 23.95], [0.838, 9.377, 18.353], [7.797, 4.079, 23.994], [9.974, 9.293, 19.816], [6.101, 4.076, 20.289], [7.863, 3.166, 13.885], [7.463, 9.329, 22.18], [3.596, 7.594, 20.041], [3.686, 2.322, 23.577], [8.943, 2.327, 23.558], [10.235, 7.578, 23.925], [7.795, 0.58, 23.993], [10.192, 5.826, 21.97], [3.685, 5.822, 23.575], [4.938, 9.328, 21.994], [3.331, 9.452, 18.286], [2.158, 0.581, 18.801], [2.538, 7.572, 23.994], [0.839, 0.572, 20.342], [2.538, 4.072, 23.993], [4.982, 7.574, 23.95], [1.106, 0.572, 22.458], [6.103, 7.651, 20.285], [2.162, 7.635, 18.532], [1.106, 4.072, 22.455], [3.6, 4.093, 19.994], [2.538, 0.572, 23.998], [7.344, 4.027, 18.52], [8.943, 5.826, 23.558], [2.166, 4.02, 18.467], [2.104, 7.417, 16.461], [10.237, 4.074, 23.926], [8.553, 9.486, 18.312], [10.234, 0.577, 23.926], [4.982, 4.076, 23.951], [8.784, 4.034, 20.002], [4.939, 2.329, 21.994], [0.947, 5.874, 18.427], [6.101, 0.547, 20.364], [4.693, 9.332, 19.86], [3.573, 0.585, 20.244], [2.221, 2.321, 22.179], [7.28, 7.759, 18.453], [1.106, 7.573, 22.455], [8.942, 9.327, 23.558], [7.398, 0.611, 18.805], [7.465, 5.828, 22.178], [2.183, 4.282, 16.47], [8.618, 2.205, 18.105], [7.796, 7.577, 23.992], [6.351, 4.078, 22.476], [10.191, 9.327, 21.97], [3.339, 2.21, 18.292], [0.824, 7.614, 20.303], [8.838, 0.635, 20.194], [7.789, 7.455, 16.512], [0.857, 2.263, 18.323], [8.855, 7.433, 19.7], [8.403, 0.549, 12.231], [6.467, 9.627, 15.197], [6.128, 2.279, 18.423], [9.413, 2.905, 8.646], [9.762, 6.692, 16.424], [7.202, 3.814, 16.351], [6.189, 2.361, 11.479], [6.616, 4.679, 14.487], [3.382, 5.869, 15.875], [6.06, 9.436, 18.287], [9.071, 2.88, 15.65], [2.474, 0.346, 14.774], [9.532, 5.569, 14.542]]}, "structure_after_r2SCAN": {"cell_angstrom": [10.5, 10.5, 29.0], "elements": "O Si Si Si O O O Si O O O O O O O Si O O Si Si O O Si O O Si O O Si O Si O Si O Si O O O Si O O O O O Si Si O O O Si O O O O Si O O Si O O O O O Si O Si O Si Si Si O O O O Hf O O O Hf Hf O Hf O Hf Hf O O Hf O O O O Hf O O O O Hf Hf O O O Hf O O Hf O O O O Hf O Hf Hf O O Hf Hf Hf O O O O O O O O O Hf O O Hf Hf Hf Hf O O O O Hf O O O O O O O O Rb O Rb Bi O Rb Bi Bi O Bi Rb O", "tags": "0001010110010101001110110111000101111000000100001001010101111010110001011212121111122222121211121222222211212221121212112122121111212212112221111111111111111111", "positions_angstrom": [[7.743, 0.365, 5.336], [9.655, 6.299, 7.954], [7.18, 1.645, 6.211], [8.12, 5.621, 10.511], [1.966, 5.513, 5.538], [2.452, 3.384, 9.414], [10.245, 7.582, 7.17], [2.613, 9.626, 10.093], [2.667, 0.759, 10.3], [6.762, 8.245, 5.141], [7.498, 1.3, 7.789], [9.194, 8.795, 11.184], [8.402, 5.485, 7.304], [6.534, 9.211, 11.896], [0.429, 5.288, 7.876], [9.654, 0.726, 13.344], [3.124, 0.401, 6.562], [3.268, 7.054, 7.3], [0.14, 8.697, 11.96], [3.652, 4.336, 12.828], [7.957, 4.093, 10.242], [9.973, 4.476, 5.584], [5.112, 6.164, 10.885], [4.822, 7.254, 12.029], [5.882, 6.712, 7.129], [10.004, 5.825, 12.868], [6.659, 6.336, 10.466], [7.467, 10.308, 9.836], [1.796, 0.036, 7.432], [5.55, 1.588, 6.011], [4.544, 6.226, 7.887], [1.385, 8.99, 10.951], [3.195, 3.532, 7.979], [9.157, 6.47, 9.468], [0.932, 3.07, 12.21], [0.295, 4.539, 12.27], [0.6, 2.352, 10.748], [1.057, 1.199, 8.327], [6.973, 10.341, 8.338], [4.412, 6.795, 5.002], [4.245, 4.676, 7.504], [9.366, 8.758, 5.15], [4.045, 2.17, 8.087], [4.833, 3.692, 13.75], [7.913, 9.271, 5.73], [8.308, 4.665, 5.907], [7.144, 5.593, 5.103], [2.264, 9.379, 8.478], [2.863, 5.572, 13.424], [2.872, 6.86, 5.722], [5.365, 10.351, 7.98], [4.395, 6.447, 9.45], [7.734, 9.245, 7.379], [4.088, 9.179, 10.553], [6.051, 6.814, 5.517], [2.542, 3.15, 12.398], [7.751, 3.126, 5.881], [7.916, 9.774, 11.319], [0.085, 9.876, 13.101], [4.32, 9.645, 13.234], [0.306, 7.247, 12.644], [1.903, 3.441, 6.967], [8.644, 5.992, 12.012], [0.908, 4.65, 6.444], [4.531, 4.749, 11.43], [4.88, 8.884, 12.002], [0.64, 10.018, 6.461], [0.274, 8.526, 5.97], [4.538, 0.976, 7.129], [1.744, 1.925, 9.7], [1.712, 7.989, 5.332], [0.179, 2.013, 13.198], [6.275, 6.09, 18.026], [2.198, 6.072, 21.78], [9.973, 2.577, 19.434], [10.171, 2.576, 21.573], [9.006, 5.511, 17.526], [2.198, 9.572, 21.783], [4.676, 2.603, 19.486], [4.765, 6.092, 19.455], [9.045, 0.854, 14.811], [10.017, 5.96, 19.437], [3.463, 6.119, 17.871], [3.664, 9.571, 23.18], [6.328, 0.828, 22.078], [7.444, 2.579, 21.781], [4.916, 6.077, 21.596], [6.328, 7.826, 22.079], [0.824, 4.278, 19.859], [4.959, 0.825, 23.553], [0.823, 9.62, 17.94], [7.774, 4.328, 23.597], [9.963, 9.538, 19.417], [6.065, 4.334, 19.908], [7.893, 3.213, 13.69], [7.441, 9.578, 21.783], [3.571, 7.855, 19.658], [3.664, 2.57, 23.18], [8.921, 2.576, 23.161], [10.213, 7.826, 23.528], [7.773, 0.829, 23.596], [10.169, 6.075, 21.573], [3.663, 6.071, 23.178], [4.916, 9.576, 21.597], [3.318, 9.709, 17.878], [2.148, 0.838, 18.42], [2.516, 7.82, 23.597], [0.81, 0.817, 19.934], [2.516, 4.321, 23.596], [4.959, 7.822, 23.554], [1.084, 0.821, 22.061], [6.08, 7.906, 19.88], [2.154, 7.879, 18.172], [1.084, 4.321, 22.058], [3.576, 4.345, 19.611], [2.516, 0.821, 23.601], [7.31, 4.291, 18.183], [8.921, 6.075, 23.161], [2.155, 4.252, 18.094], [2.149, 7.672, 16.069], [10.214, 4.323, 23.529], [8.537, 9.722, 17.93], [10.211, 0.826, 23.529], [4.959, 4.325, 23.554], [8.759, 4.254, 19.643], [4.917, 2.578, 21.597], [0.918, 6.14, 18.021], [6.069, 0.779, 19.964], [4.677, 9.588, 19.47], [3.543, 0.829, 19.856], [2.199, 2.57, 21.782], [7.259, 8.005, 18.078], [1.083, 7.822, 22.058], [8.92, 9.576, 23.161], [7.375, 0.844, 18.428], [7.443, 6.076, 21.782], [2.187, 4.525, 16.106], [8.616, 2.429, 17.702], [7.774, 7.826, 23.595], [6.328, 4.327, 22.079], [10.169, 9.576, 21.573], [3.328, 2.463, 17.916], [0.808, 7.866, 19.896], [8.81, 0.882, 19.801], [7.77, 7.652, 16.147], [0.831, 2.514, 17.925], [8.846, 7.664, 19.29], [8.462, 0.553, 12.19], [6.489, 9.941, 14.988], [6.128, 2.531, 18.075], [9.412, 2.892, 8.666], [9.763, 6.926, 16.136], [7.225, 4.017, 16.067], [6.234, 2.336, 11.535], [6.691, 4.789, 14.211], [3.405, 6.084, 15.535], [6.043, 9.682, 17.887], [9.143, 3.019, 15.515], [2.36, -0.33, 14.962], [9.583, 5.594, 14.409]]}, "run_times": ["melt and quench of 2 cells with the learned potential PET-MAD, 64 runs (160 atoms): 1,852 to 6,949 s each on 4 vCPUs (AMD EPYC, Intel Xeon).", "r²SCAN relaxation, 125 runs (160 atoms): 99 to 931 s each on 16 vCPUs (AMD EPYC, Intel Xeon).", "HSE06 single point, 3 runs (160 atoms): 389 to 431 s each on 16 vCPUs (AMD EPYC)."]}